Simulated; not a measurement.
{"formula": "CH2O2·HF", "space_group": "Pnma", "property": "relaxed structure and formation energy", "method": {"name": "r²SCAN+rVV10", "program": "dft", "known_error": "On molecular and organic crystals with hydrogen in our tests, none with a Hubbard U, it put 14 formation energies 0.1 eV per atom below their measured enthalpies, and made volumes 5% too small, on average. Its competing phases and elements may have used any of our builds. Put on one zero, their energies agreed within 0.13 meV per atom in nine of ten, but about one magnetic run in fifty ended in another state."}, "notes": ["The hull is built from a list of measured and predicted phases of these elements, in the same method. Most of those were relaxed by a learned potential and then loosely by DFT, which in a few left the potential's cell as it was.", "The formation energy leaves out zero-point energy, which matters with so much hydrogen.", "The cohesive energy is relative to free atoms, and not to free molecules.", "An organic compound can lie far above the hull and still keep, since its bonds change only over high barriers.", "A label such as H1 counts that element's sites, in the structure's order.", "The formation energy is relative to graphite, H₂ molecules, O₂ molecules and F₂ molecules.", "Our list of phases has no other structure of this formula, so none was compared.", "In a crystal of molecules, the gap in r²SCAN+rVV10 was typically 35 to 45% narrower than by G₀W₀ in our tests."], "values": {"formation_energy_eV_per_atom": -1.16, "energy_above_hull_meV_per_atom": 111, "cohesive_energy_eV_per_atom": 4.2, "band_gap_eV": 6.1, "gap_is_direct": false, "least_direct_gap_eV": 6.22, "density_g_per_cm3": 1.77, "volume_Å3_per_atom": 8.83, "magnetic_order": "none", "dimensions_of_bonding": 0, "is_polar": false, "nearest_neighbours_Å": {"H–F": 0.97, "H–O": 1.01, "C–H": 1.09, "C–O": 1.24}, "neighbours": {"C": "1 H at 1.09 Å and 2 O at 1.24 and 1.29 Å (O–C–O 120°)", "H1": "1 C at 1.09 Å", "H2": "1 O at 1.01 Å, facing 1 O at 1.60 Å (O–H···O 177°)", "H3": "1 F at 0.97 Å, facing 1 O at 1.52 Å (F–H···O 179°)", "O1": "1 H at 1.01 Å and 1 C at 1.29 Å", "O2": "1 C at 1.24 Å", "F": "1 H at 0.97 Å"}, "lowest_mixture_of_other_formulas": [{"formula": "(H3O)F", "space_group": "Pnma", "share_of_atoms": 0.714, "formation_energy_eV_per_atom": -1.363, "structure_is_from": "the Materials Project"}, {"formula": "CO2", "space_group": "Pa-3", "share_of_atoms": 0.214, "formation_energy_eV_per_atom": -1.384, "structure_is_from": "the Materials Project"}, {"formula": "C", "share_of_atoms": 0.071}], "energy_above_that_mixture_meV_per_atom": 111}, "structure": {"cell": {"a": 6.465, "b": 5.335, "c": 7.166}, "sites": [["C", "4c", 0.2446, 0.25, 0.1224], ["H", "4c", 0.0913, 0.25, 0.0586], ["H", "4c", 0.1194, 0.25, 0.365], ["H", "4c", 0.3868, 0.25, 0.8145], ["O", "4c", 0.2593, 0.25, 0.3022], ["O", "4c", 0.4038, 0.25, 0.0264], ["F", "4c", 0.3796, 0.25, 0.6791]], "relaxed_in": "r²SCAN+rVV10", "before_relaxation": {"source": "a measured one from the Crystallography Open Database", "space_group": "Pnma", "cell": {"a": 6.551, "b": 5.651, "c": 7.347}, "sites": [["C", "4c", 0.2448, 0.25, 0.1235], ["H", "4c", 0.119, 0.25, 0.066], ["H", "4c", 0.135, 0.25, 0.356], ["H", "4c", 0.396, 0.25, 0.792], ["O", "4c", 0.2578, 0.25, 0.2999], ["O", "4c", 0.4011, 0.25, 0.0303], ["F", "4c", 0.3891, 0.25, 0.6826]]}}, "measured": ["Measured at 123 K: a = 6.551 Å, b = 5.651 Å and c = 7.347 Å (Journal of the American Chemical Society, 1997; COD 4117094). The relaxed volume is 9.1% smaller. In the measured cell, the relaxed fractional coordinates put every atom but H within 0.07 Å of its measured place, and every H within 0.19 Å. A measured place of H is often rough, above all where it was found with X-rays, which hardly see H and put it too near the atom that it is bonded to."], "notes_on_the_results": {"notes": ["DFT reaches this structure both by itself and after a learned potential has taken the relaxation's first steps. No distortion of lower symmetry was looked for, except any that an order of spins or orbitals brings, so the crystal may be unstable against one.", "Its volume ends 9% smaller than in the measured structure from which it began. The calculation leaves out thermal and zero-point expansion.", "The strongest bonds, judged by their lengths, form separate CH₂O₂ and HF groups, and the shortest contact between those is H–O at 1.52 Å. Between atoms other than H it is O–F at 2.49 Å.", "No moments survive from a start with parallel spins.", "The band gap is indirect, from a point near k = (0.4, 0, 0) to a point near k = (0, 0.17, 0). The least direct gap lies at a point near k = (0.31, 0.13, 0.02). Here k is in the reciprocal axes of the conventional cell."]}, "run_times": {"relaxation_and_ground_state": ["The learned potential PET-MAD, first guess at the structure, which DFT may not use (28 atoms): 14 s on 4 vCPUs (Intel Xeon).", "r²SCAN+rVV10 single point (28 atoms, 36 k-points, spin-polarised): 13 s on 4 vCPUs (Intel Xeon).", "r²SCAN+rVV10 single point (28 atoms, 36 k-points, spin-polarised): 5 s on 16 vCPUs (Intel Xeon).", "r²SCAN+rVV10 relaxation, 4 runs (28 atoms): from 8 s (36 k-points, 13 steps) to 25 s (24 k-points, 9 steps) on 16 vCPUs, summing to 56 s.", "r²SCAN+rVV10 single point with band energies, 3 runs (28 atoms, 48 k-points): from 4 s (bands at 15 k-points) to 7 s (bands at 29 k-points) on 16 vCPUs, summing to 17 s.", "Together these used 23 vCPU-minutes."]}}